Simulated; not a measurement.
{"material": "amorphous Ge₂₇In₁₈Se₅₅", "family": "selector and phase-change alloys", "design": {"base": "Se", "second": "In", "second_percent": 18, "third": "Ge", "third_percent": 27, "fourth": null, "fourth_percent": 0}, "nominal_atomic_percent": {"Ge": 27.0, "In": 18.0, "Se": 55.0}, "method": "One cell of this glass, which learned potentials quenched from the melt and DFT then relaxed. One cell's values scatter about the glass's. The melts were cooled under a load, which was chosen to bring six trial glasses near their measured densities. So fast a quench leaves more disorder than a real glass has, and the composition may really crystallise or unmix. VASP then calculated the cells in r²SCAN+rVV10 at one k-point, without spin. A cell counts as relaxed if no force is over 0.15 eV/Å. A learned potential proposes how the ions follow a strain or a field, and directions in which it slides are pinned. That can leave one cell's modulus a fifth too high. The moduli are Voigt's averages, an upper bound. Neighbours are counted within 0.4 Å of the sum of their covalent radii but not across four-membered rings, and their means are over the atoms. The mean bond length averages each kind of bond's median. The formation energy is from the elements' crystals and molecules, whose runs had their own cutoff and k-meshes, with no correction. The electrons' responses are plain r²SCAN's. The spectrum is of independent electrons on a finer mesh, with the empty bands raised by HSE06's shift. Tauc's line is fitted where α is 100,000 to 400,000 per cm. The index is at 1550 nm, from that spectrum alone. The index leaves out the defects' absorption, below the Tauc gap or under 0.25 eV in r²SCAN. A nearly gapless cell's index can be a fifth from the others'.", "check_against_measurements": {"summary": "Against measurements on chalcogenide films and glasses, this method's mean error, and its root-mean-square error in a change, were: density 3% low and 4% (32 cases, and 1 with no value); Young's modulus 14% low and 20% (32 cases); index 7% high and 11% (18 cases); dielectric constant κ 4% high and 24% (8 cases, and 2 with no value); Tauc gap 22% low and 29% (27 cases). Over amorphous materials of all sorts, they were 1% high and 2% for 50 bond lengths, and 1% high and 13% for 53 coordination numbers. Between like materials the Tauc gap did no better than predicting no change. There were too few cases to judge dielectric constant κ. No formation energy or thermal conductivity was compared.", "properties": {"density": {"bar": "met", "least_change_taken_as_resolved": "10%"}, "Young's modulus": {"bar": "missed, with an error in a change of 20%, against a bar of 13% and 44% for predicting no change", "least_change_taken_as_resolved": "22%"}, "refractive index": {"bar": "missed, with an error in a change of 11%, against a bar of 3.5% and 22% for predicting no change", "least_change_taken_as_resolved": "13%"}, "mean bond length": {"bar": "missed, with an error in a change of 2.7% among films, against a bar of 2% and 22% for predicting no change", "least_change_taken_as_resolved": "4%"}, "mean coordination number": {"bar": "missed, with an error in a change of 13% (15% among films), against a bar of 10% and 69% for predicting no change", "least_change_taken_as_resolved": "17%"}}, "failed": {"Tauc gap, between like materials": "an error in a change of 29%, against a bar of 9% and 24% for predicting no change"}}, "atoms_in_the_cell": {"Ge": 27, "In": 18, "Se": 55}, "density_g_per_cm3": 5.115, "youngs_modulus_gpa": 31.53, "mean_coordination": 3.26, "mean_bond_length_angstrom": 2.599, "formation_energy_ev_per_atom": -0.341, "bulk_modulus_gpa": 25.116, "shear_modulus_gpa": 12.214, "failures": [], "structure_from_the_learned_potential": {"cubic_cell_side_angstrom": 14.047, "positions_angstrom": {"Ge": [[1.793, 9.275, 6.154], [9.365, 7.286, 10.377], [3.331, 3.724, 3.068], [7.795, 3.464, 11.676], [2.615, 7.425, 12.224], [2.842, 5.747, 8.284], [9.669, 10.045, 4.002], [8.033, 3.44, 1.446], [5.321, 10.27, 10.549], [3.269, 10.709, 0.408], [11.884, 2.039, 9.638], [8.523, 6.664, 2.991], [6.442, 3.158, 9.356], [11.575, 3.642, 1.325], [8.989, 10.444, 11.466], [9.959, 3.239, 8.369], [3.732, 5.909, 10.608], [0.774, 11.255, 3.694], [2.328, 1.807, 4.418], [6.417, 6.37, 8.104], [1.924, 11.169, 8.918], [0.99, 11.383, 1.229], [11.833, 12.239, 10.07], [8.594, 7.114, 0.591], [3.271, 9.844, 12.077], [0.111, 5.608, 4.525], [10.303, 0.36, 0.89]], "In": [[8.592, 10.349, 7.548], [6.88, 13.71, 8.577], [13.201, 9.056, 11.415], [1.6, 7.581, 2.074], [13.14, 5.806, 9.299], [2.744, 2.485, 0.343], [13.647, 2.999, 6.912], [13.715, 0.575, 12.812], [6.277, 1.429, 2.215], [7.769, 11.211, 1.232], [13.613, 0.652, 2.408], [1.72, 13.602, 5.955], [6.007, 13.365, 12.826], [6.169, 2.042, 5.787], [5.309, 7.429, 1.374], [11.917, 8.203, 1.799], [7.342, 12.839, 4.942], [1.709, 2.665, 10.338]], "Se": [[4.484, 6.568, 6.725], [8.26, 1.461, 10.099], [5.133, 0.06, 4.219], [5.577, 1.703, 13.749], [2.163, 0.406, 2.395], [3.641, 9.318, 2.35], [8.485, 12.412, 12.98], [2.832, 11.437, 4.878], [8.419, 0.728, 6.346], [2.143, 3.418, 7.804], [7.097, 5.326, 0.061], [9.295, 12.012, 9.489], [11.49, 0.347, 11.417], [0.951, 7.032, 7.914], [7.47, 4.327, 7.369], [5.032, 12.802, 10.535], [13.172, 12.757, 0.57], [5.008, 1.552, 8.094], [1.993, 0.539, 11.804], [5.698, 3.715, 3.788], [11.803, 4.783, 7.239], [8.488, 7.694, 7.852], [9.679, 2.609, 13.819], [11.443, 10.866, 12.204], [3.199, 6.225, 0.228], [0.076, 2.982, 4.363], [0.309, 6.794, 11.994], [13.437, 12.949, 4.65], [10.464, 11.108, 5.902], [2.595, 5.869, 4.117], [3.694, 9.617, 8.768], [5.993, 6.662, 10.429], [10.3, 7.723, 4.215], [8.31, 13.714, 2.307], [10.715, 7.064, 13.72], [3.745, 3.755, 11.533], [7.311, 10.395, 3.799], [13.257, 0.784, 8.133], [9.703, 4.734, 10.446], [13.746, 2.64, 0.336], [5.08, 12.177, 0.947], [6.318, 11.534, 7.111], [2.544, 13.381, 8.417], [0.14, 10.51, 7.561], [0.087, 9.269, 0.459], [10.56, 10.637, 1.91], [13.361, 3.658, 10.872], [0.023, 9.037, 4.224], [11.213, 1.601, 2.884], [13.508, 5.986, 2.104], [1.188, 10.934, 11.292], [11.643, 7.984, 9.474], [7.077, 8.856, 13.958], [9.331, 4.475, 3.281], [6.369, 7.113, 3.755]]}}, "structure_relaxed_by_dft": {"cubic_cell_side_angstrom": 13.955, "positions_angstrom": {"Ge": [[1.752, 9.158, 6.261], [9.244, 7.388, 10.335], [3.17, 3.707, 3.16], [7.032, 3.807, 10.804], [2.757, 7.384, 12.118], [2.528, 5.312, 8.306], [9.584, 9.913, 3.898], [7.75, 3.183, 1.227], [5.377, 10.346, 10.49], [3.287, 10.699, 0.487], [11.463, 1.949, 9.661], [8.503, 6.493, 2.988], [5.929, 3.843, 8.398], [11.226, 3.638, 1.577], [9.119, 10.448, 11.375], [9.554, 3.399, 8.186], [3.768, 5.93, 10.386], [0.806, 11.158, 3.796], [2.519, 1.719, 4.655], [6.33, 7.008, 7.313], [1.882, 11.069, 8.98], [1.022, 11.314, 1.348], [12.06, 12.109, 10.215], [8.609, 7.004, 0.583], [3.369, 9.827, 12.084], [0.138, 5.645, 4.544], [10.266, 0.371, 1.051]], "In": [[8.852, 10.405, 7.593], [6.849, 13.922, 8.431], [13.236, 8.892, 11.48], [1.708, 7.52, 2.105], [12.885, 5.649, 9.211], [2.674, 2.734, 0.294], [13.23, 2.768, 6.846], [13.639, 0.581, 12.894], [5.333, 0.656, 2.12], [7.538, 11.242, 1.207], [13.584, 0.825, 2.526], [1.73, 13.509, 6.099], [6.597, 13.853, 12.2], [6.383, 2.043, 5.424], [5.41, 7.303, 1.313], [11.884, 8.074, 1.842], [7.709, 12.727, 4.933], [1.568, 2.691, 10.65]], "Se": [[4.383, 5.079, 6.856], [7.964, 1.4, 10.399], [5.178, 13.71, 4.56], [5.68, 1.81, 13.724], [2.379, 0.487, 2.469], [3.781, 9.279, 2.356], [8.62, 12.337, 12.97], [2.825, 11.273, 5.04], [8.593, 0.894, 6.282], [1.716, 3.011, 8.046], [7.089, 5.315, 13.836], [9.6, 12.077, 9.467], [11.43, 0.243, 11.517], [0.779, 6.69, 7.644], [7.575, 4.684, 6.76], [5.043, 12.833, 10.404], [13.125, 12.703, 0.789], [4.968, 1.695, 7.632], [2.05, 0.519, 11.964], [5.611, 3.33, 3.26], [11.49, 4.695, 7.11], [8.844, 7.831, 7.859], [9.74, 2.501, 13.725], [11.519, 10.702, 12.309], [3.266, 6.177, 0.225], [0.196, 2.949, 4.415], [0.511, 6.648, 11.933], [13.42, 12.931, 4.664], [10.351, 11.316, 5.611], [2.625, 6.015, 4.22], [3.689, 9.545, 8.774], [5.951, 6.792, 9.877], [10.246, 7.622, 4.26], [8.087, 13.741, 2.294], [10.75, 6.901, 13.656], [3.896, 3.754, 11.34], [7.234, 10.289, 3.737], [12.607, 0.582, 7.979], [9.381, 4.807, 10.275], [13.636, 2.664, 0.477], [5.064, 12.274, 0.546], [6.551, 11.573, 7.169], [2.36, 13.321, 8.585], [0.077, 10.362, 7.676], [0.157, 9.189, 0.548], [10.53, 10.457, 1.843], [13.033, 3.647, 10.926], [0.011, 8.949, 4.295], [11.082, 1.564, 3.127], [13.505, 5.913, 2.082], [1.241, 10.848, 11.356], [11.667, 7.931, 9.564], [7.112, 8.818, 13.85], [9.207, 4.302, 3.332], [6.313, 6.865, 3.735]]}}, "run_times": ["melt and quench on a learned NEP in LAMMPS, and an anneal on PET-MAD-S 1.6, 6 runs (100 atoms): 1,103 to 1,279 s each on 4 vCPUs (AMD EPYC).", "r²SCAN+rVV10 relaxation in VASP, 6 runs (100 atoms): 438 to 1,616 s each on 16 vCPUs (AMD EPYC, Intel Xeon).", "r²SCAN response to a field in VASP, 4 runs (100 atoms): 1,262 to 2,016 s each on 16 vCPUs (AMD EPYC, Intel Xeon).", "r²SCAN+rVV10 force constants in VASP, 4 runs (100 atoms): 427 to 740 s each on 16 vCPUs (AMD EPYC, Intel Xeon).", "r²SCAN+rVV10 elastic constants in VASP, 6 runs (100 atoms): 859 to 1,267 s each on 16 vCPUs (AMD EPYC).", "HSE06 levels in VASP, 4 runs (100 atoms): 117 to 308 s each on 16 vCPUs (AMD EPYC, Intel Xeon).", "r²SCAN optical spectrum in VASP, 4 runs (100 atoms): 350 to 540 s each on 16 vCPUs (AMD EPYC, Intel Xeon)."]}